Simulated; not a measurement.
{"formula": "PrSiAs3", "space_group": "Pna2_1", "property": "Bader charges", "method": {"name": "r²SCAN, with Bader's analysis of the density", "program": "our DFT code", "known_error": "In our tests on ten compounds of lanthanides with 4f in the core, our DFT code's charge on the lanthanide was 0.03 to 0.08 e higher than VASP's, and no other element's differed by more."}, "notes": ["Sites are numbered by element in the order of the structure's list, and are given only where an element's atoms differ by 0.05 e or more.", "A Bader charge is not an oxidation state: in a salt it's usually smaller, and in an alloy it also counts how the atoms share the space.", "Our own script averages the atoms' charges, and gives any maximum of the density on a bond between two like atoms of a non-metal or metalloid to those atoms.", "Electrons between the atoms, as in an electride, count as an atom's unless the density has a maximum there.", "The remaining notes are on the crystal's structure and ground state.", "Pr is calculated as trivalent, with its 4f electrons held in the core, so their moment and levels are left out. Its PAW file is pslibrary's, regenerated with an added f projector that was set by agreement with VASP."], "caution": "The crystal's structure or ground state is in some doubt; see the notes after the results.", "structure": {"cell": {"a": 6.038, "b": 26.496, "c": 5.933}, "sites": [["Pr", "4a", 0.0176, 0.0907, 0.0005], ["Pr", "4a", 0.0171, 0.4042, 0.5], ["Si", "4a", 0.0671, 0.7939, 0.0796], ["Si", "4a", 0.1068, 0.2918, 0.0785], ["As", "4a", 0.0213, 0.7895, 0.4733], ["As", "4a", 0.0116, 0.3743, 0.9973], ["As", "4a", 0.0209, 0.1234, 0.4971], ["As", "4a", 0.0622, 0.2866, 0.4724], ["As", "4a", 0.2062, 0.5017, 0.2161], ["As", "4a", 0.2078, 0.5016, 0.7898]], "relaxed_in": "r²SCAN", "starting_structure": "a calculated one from the Materials Project"}, "values": {"mean_charges_e": {"Pr": 1.7, "Si": 1.4, "As": -1.03}, "charges_of_unlike_sites_e": {"As1": -1.22, "As2": -1.27, "As3": -1.31, "As4": -1.25, "As5": -0.58, "As6": -0.58}, "mean_basin_volumes_Å3": {"Pr": 21.0, "Si": 12.3, "As": 28.4}}, "ground_state": {"method": "r²SCAN", "program": "our DFT code", "energy_above_hull_meV_per_atom": 30, "magnetic_order_without_4f_moments": "none"}, "notes_on_the_results": {"notes": ["The remaining notes are on the crystal's structure and ground state.", "Learned potentials relaxed some other structures of this formula and put them higher, and DFT didn't calculate them, so one may still be lower."]}, "run_times": {"this_property": ["Our DFT code, r²SCAN single point with Bader charges (40 atoms, 98 k-points): 4.5 min on 16 vCPUs (Intel Xeon)."]}}